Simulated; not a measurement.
{"material": "P6/mmm NdGa₂(0001) on Fd-3m LiZn(111)", "family": "joints between two conductors", "design": {"substrate": "LiZn", "film": "NdGa2", "fit": 1}, "method": "One abrupt interface between two stoichiometric slabs in vacuum, at 0 K, with the film strained to the substrate. Indices are on the axes of each space group's standard setting. Each crystal was relaxed beforehand in r²SCAN+rVV10 in VASP. The learned potential PET-MAD ranked its faces and endings, and with D3 chose the arrangement, and but for magnetic metals and some other magnets set the film's thinning and inner displacements and each slab's far face, which DFT holds as they are. r²SCAN+rVV10 in our DFT code (PAW, 480 eV, dipole correction) relaxed up to 6 Å on each side of the interface, and the same atoms of each slab alone, for up to three pairs of endings. The values are those of the pair with the highest work of separation less the cost of its two cuts, which is the potential's less what the bare slabs gain in DFT.", "check_against_measurements": {"summary": "The works were compared with published values for 30 pairs. The 6 pairs of solid elements, whose values rest on estimated surface energies, were 0.27 J/m² off (root mean square), but the 24 of a metal on a carbide, nitride or boride, mostly measured as liquid drops and then raised by 28% (the median by which the solid metals' calculated surface energies exceed their liquids' measured surface tensions), were 1.3 J/m² too high on average, and their differences hardly beat predicting none (1.15 against 1.26 J/m²). The work functions of 41 faces, nearly all of elements, were 0.31 eV off, and 0.11 eV too low on average. Works between other compounds, and the distance, are unchecked. About a fifth of the library was added after this comparison: most of its magnets, ordered alloys and semimetals, every crystal of over 24 atoms, and those with Pr, Nd or a noble gas.", "properties": {"work of separation": {"bar": "missed, with an error in a change of 1.18 J/m², against a bar of 0.45 and 1.44 for predicting no change", "least_change_taken_as_resolved": "1.45 J/m²"}, "contact potential": {"bar": "missed, with an error in a change of 0.41 eV, against a bar of 0.30 and 0.82 for predicting no change", "least_change_taken_as_resolved": "0.45 eV"}}}, "warnings": ["The 4f electrons of Nd are held in the core, as for a trivalent atom, by pslibrary's PAW files with an added f projector that was set by agreement with VASP.", "Nothing tests how far the two crystals would react in time, or whether this interface could be grown. Other faces, endings or oxygen contents can give very different values."], "substrate": {"formula": "LiZn", "space_group": "Fd-3m", "lattice_lengths_A": [6.076, 6.076, 6.076], "face": "(111)", "cells_in_the_ending": 1, "outer_planes_before_relaxing": "Li, Zn at 0.9 Å, Zn at 1.8 Å, Li at 2.6 Å", "on_the_relaxed_bare_face": "each element's outermost atom lies at a depth of 0.0 Å for Li and 1.2 Å for Zn", "bare_work_function_eV": 2.97}, "film": {"formula": "NdGa2", "space_group": "P6/mmm", "lattice_lengths_A": [4.232, 4.232, 4.293], "face": "(0001)", "cells_in_the_ending": 1, "outer_planes_before_relaxing": "Ga₂, Nd at 2.1 Å", "on_the_relaxed_bare_face": "each element's outermost atom lies at a depth of 0.0 Å for Ga and 1.8 Å for Nd", "note": "The lattice lengths are the unstrained crystal's, and the bare levels the strained film's.", "bare_work_function_eV": 4.23}, "fit": "1 cell of NdGa₂(0001) on 1 of LiZn(111), with [2-1-10] along [10-1], in 16.0 Å² and 25 atoms; the film is strained by +1.5% and +1.5% in the plane and −1.7% along its normal", "values": {"work_of_separation_J_per_m2": 2.12, "shortest_distance_across_A": 2.69, "contact_potential_eV": 1.25}, "standard_errors": {}, "definitions": {"work_of_separation_J_per_m2": "The energy to part the interface into two relaxed slabs, with the film still strained.", "shortest_distance_across_A": "The shortest distance between an atom of the substrate and one of the film.", "contact_potential_eV": "The film's work function less the substrate's, on the bare faces that join."}, "search": ["the learned potential PET-MAD, with D3's dispersion, relaxed 32 placings of 2 pairs of endings, and has a work of separation of 2.18 J/m² for this one", "LiZn ends, before relaxing and in one cell of its face, in Li, Zn at 0.9 Å, Zn at 1.8 Å, Li at 2.6 Å", "NdGa₂ ends, before relaxing and in one cell of its face, in Ga₂, Nd at 2.1 Å", "the potential has no spin, and was given La in place of Nd"], "other_endings": ["in the same DFT with NdGa₂ ending in Nd, Ga₂ at 2.1 Å, which ranks 0.30 J/m² behind: contact potential +0.44 eV and work of separation 1.78 J/m², with a bare work function of 3.42 eV for NdGa₂ and Nd–Li nearest across (its joined cell's furthest atom, of Li, moved 0.29 Å)"], "bonding": "shortest distance across 2.69 Å (Ga–Zn, the film's atom first); contacts within 1.17 times their covalent radii and 0.7 Å of both atoms' shortest: Ga–Zn 6.3 per nm² at 2.69 Å, Ga–Li 18.8 per nm² at 2.73–2.75 Å", "structure": {"cell_A": [[4.297, 0.0, 0.0], [-2.148, 3.721, 0.0], [0.0, 0.0, 38.4]], "symbols": "Li Zn Zn Li Li Zn Zn Li Li Zn Zn Li Li Zn Zn Li Nd Ga Ga Nd Ga Ga Nd Ga Ga", "substrate_atoms": 16, "positions_from_the_learned_potential_A": [[0.0, 0.01, 6.54], [2.15, 1.24, 7.74], [-0.0, 2.48, 8.21], [0.0, 0.0, 9.21], [2.15, 1.24, 10.22], [-0.0, 2.48, 10.93], [0.0, 0.0, 11.83], [2.15, 1.24, 12.71], [0.0, 2.48, 13.59], [0.0, 0.0, 14.47], [2.15, 1.24, 15.32], [0.0, 2.48, 16.16], [0.0, 0.01, 17.05], [2.15, 1.25, 17.98], [0.0, 2.49, 18.65], [-0.0, 0.02, 19.7], [-0.01, 0.04, 31.86], [-0.01, 2.51, 29.93], [2.14, 1.27, 29.96], [-0.01, 0.03, 27.63], [-0.02, 2.52, 25.46], [2.13, 1.28, 25.46], [-0.01, 0.04, 23.25], [-0.01, 2.51, 21.34], [2.14, 1.27, 20.82]], "relaxed_positions_A": [[0.0, 0.01, 6.54], [2.15, 1.24, 7.74], [-0.0, 2.48, 8.21], [0.0, 0.0, 9.21], [2.15, 1.24, 10.22], [0.0, 2.48, 10.93], [0.0, 0.0, 11.83], [2.15, 1.24, 12.71], [0.0, 2.48, 13.59], [0.0, 0.0, 14.47], [2.09, 1.28, 15.36], [-0.05, 2.51, 16.19], [-0.01, 0.02, 17.08], [2.16, 1.24, 18.03], [-0.02, 2.5, 18.69], [-0.01, 0.02, 19.78], [0.01, 0.02, 31.78], [0.01, 2.49, 29.86], [2.16, 1.25, 29.88], [0.02, 0.02, 27.56], [0.01, 2.5, 25.38], [2.16, 1.26, 25.38], [0.01, 0.02, 23.28], [0.01, 2.5, 21.38], [2.15, 1.26, 20.94]], "largest_force_eV_per_A": 0.024}, "run_times": ["structure search with the learned potential PET-MAD and D3 (25 atoms): 79 s on 16 vCPUs (AMD EPYC).", "r²SCAN+rVV10 relaxation of a slab in our DFT code, 3 runs (9 to 25 atoms): 43 to 171 s each on 16 vCPUs (AMD EPYC).", "r²SCAN+rVV10 single point of a slab in our DFT code, 3 runs (9 to 25 atoms): 27 to 205 s each on 16 vCPUs (AMD EPYC).", "r²SCAN+rVV10 relaxation of a slab in our DFT code, 2 runs (16 to 25 atoms): 23 to 49 s each on 16 vCPUs (AMD EPYC).", "r²SCAN+rVV10 single point of a slab in our DFT code, 2 runs (16 to 25 atoms): 18 to 52 s each on 16 vCPUs (AMD EPYC)."]}